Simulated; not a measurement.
{"material": "AlN with Sc on 41.7% of the cation sites, with the dopants in quasi-random arrangement 2, stress-free", "series": ["AlN with 20 Sc on cation sites, in a cell of 48 formula units, stress-free: the dopants' arrangement changes", "AlN with n Sc on cation sites, in a cell of 48 formula units, with the dopants in quasi-random arrangement 2, stress-free: the number n changes"], "method": "Plane-wave PAW DFT in our DFT code, with static nuclei, in a neutral periodic cell of 48 formula units, Al28Sc20N48. Structures were searched with the learned potential PET-MAD, which also proposed the steps, and relaxed on r²SCAN+rVV10's forces at the k-point (¼, ¼, ¼). Values in r²SCAN, PBEsol and LDA are each relaxed again in that functional, on its own lattice, and HSE06's are single points on the r²SCAN+rVV10 structures. Energies, gaps and charges are taken on four k-points that include Γ, after a search for lower electronic states, which also tries spin in the main method, and in the others if the gap is narrow. A gap is between the last filled and the first empty level there, a defect's included. The smooth cutoff is centred at 570 eV, or 510 eV in HSE06. The cell's size and c/a are free, and it keeps its hexagonal or cubic shape. The cations are in one fixed quasi-random arrangement. Coordinations are Hoppe's effective ones, with their weighted bond lengths. The layered structure is the wurtzite's own cell, relaxed with each column's mean buckling held at zero, so it needn't be a minimum. Rock salt and zinc blende have a quasi-random arrangement of their own. Two cells' levels are lined up by the mean electrostatic potential at their N atoms. There is no vibrational, surface or interface energy.", "known_errors": ["The checks against measurements give mean differences, for r²SCAN+rVV10 unless another method is named. Our marks were set beforehand. A value's is in brackets, and changes between compositions or stresses have to be within 50% of their size, with 80% going the right way.", "The lattice constant a, against AlScN and GaScN films: 0.8% off on 13 values (mark 1%); the changes are 31% off; 9 of 9 go the right way. This met our marks.", "The ratio c/a, against AlScN, AlBN, GaScN and ZnMgO films: 0.9% off on 20 values (mark 1.5%); the changes are 33% off; 12 of 12 go the right way. This met our marks.", "The HSE06 gap, against AlScN, AlBN, AlYN and ZnMgO films: 12% off on 13 values (mark 10%); the changes are 39% off; 7 of 8 go the right way. This missed our marks.", "The dopant's share past which rock salt is lower than wurtzite, against where it first appears in films: 33% off on 4 values (mark 25%). This missed our marks. It's 49% against 35 to 40% in AlScN, 37% against 58% in ZnMgO, and 19% against 30% in AlCrN.", "Other dopants weren't checked, nor the effects of vacancies or strain.", "VASP's r²SCAN+rVV10 differs by 1% on 7 energies (of 339 meV per formula unit on average).", "In undoped crystals, on 33 energies (of 350 meV per formula unit on average), the differences from the RPA are 3% for r²SCAN+rVV10, 5% for r²SCAN, 9% for PBEsol, 6% for LDA and 4% for HSE06.", "A doped cell's stress-free phases are searched twice, the second time harder. So a lower form may remain.", "Another quasi-random arrangement of the dopants changed 36 energies between phases by 5% on average, and 27 meV per formula unit at most."], "energy_over_the_wurtzite_phase_meV_per_formula_unit": {"layered hexagonal (held flat)": {"r²SCAN+rVV10": 40.2, "r²SCAN": 50.3, "PBEsol": 10.1, "LDA": 0.6, "HSE06": 39.2, "methods_agree_on_the_sign": "too close to tell"}, "rock salt": {"r²SCAN+rVV10": 40.0, "r²SCAN": 86.3, "PBEsol": -25.9, "LDA": -50.8, "HSE06": 52.5, "methods_agree_on_the_sign": "no"}, "zinc blende": {"r²SCAN+rVV10": 121.8, "r²SCAN": 119.2, "PBEsol": 118.7, "LDA": 125.6, "HSE06": 124.7, "methods_agree_on_the_sign": "yes"}}, "lowest_of_these": {"r²SCAN+rVV10": "wurtzite", "r²SCAN": "wurtzite", "PBEsol": "rock salt", "LDA": "rock salt", "HSE06": "wurtzite"}, "changes": {"from": "AlN with Sc on 41.7% of the cation sites, stress-free", "the wurtzite phase's own energy, in meV per formula unit": {"r²SCAN+rVV10": -7.2, "r²SCAN": -6.8, "PBEsol": -6.9, "LDA": -7.6, "HSE06": -7.1, "methods_agree_on_the_sign": "yes"}, "the layered hexagonal (held flat) phase's energy over the wurtzite phase's, in meV per formula unit": {"r²SCAN+rVV10": 3.0, "r²SCAN": 2.6, "PBEsol": 3.8, "LDA": 4.6, "HSE06": 2.8, "methods_agree_on_the_sign": "yes"}, "the rock salt phase's energy over the wurtzite phase's, in meV per formula unit": {"r²SCAN+rVV10": 0.0, "r²SCAN": -0.1, "PBEsol": 0.7, "LDA": 0.9, "HSE06": 0.4, "methods_agree_on_the_sign": "too close to tell"}, "the zinc blende phase's energy over the wurtzite phase's, in meV per formula unit": {"r²SCAN+rVV10": 6.2, "r²SCAN": 5.9, "PBEsol": 5.7, "LDA": 6.4, "HSE06": 6.2, "methods_agree_on_the_sign": "yes"}, "the wurtzite phase's gap, in eV": {"r²SCAN+rVV10": 0.06, "r²SCAN": 0.06, "PBEsol": 0.01, "LDA": 0.01, "HSE06": 0.04, "methods_agree_on_the_sign": "too close to tell"}, "the wurtzite phase's last filled and first empty levels, in eV": {"HSE06": [0.06, 0.1]}}, "phases": {"wurtzite": {"search": "PET-MAD relaxed 51 starts, of which 51 kept this phase, and r²SCAN+rVV10 refined 2.", "r²SCAN+rVV10": {"a_A": 3.314, "c_A": 4.95, "c_over_a": 1.494, "mean_u": 0.403, "least_and_most_buckling_of_a_column_A": [0.3, 0.59], "volume_per_cation_site_A3": 23.54, "by_element": {"Sc": {"coordination": 4.0, "bond_A": 2.079, "bader_charge_e": 1.88}, "Al": {"coordination": 4.0, "bond_A": 1.911, "bader_charge_e": 2.49}, "N": {"coordination": 3.8, "bond_A": 1.963, "bader_charge_e": -2.24}}}, "r²SCAN": {"a_A": 3.314, "c_A": 4.978}, "PBEsol": {"a_A": 3.325, "c_A": 4.9}, "LDA": {"a_A": 3.308, "c_A": 4.815}, "gap_eV": {"r²SCAN+rVV10": 3.62, "r²SCAN": 3.7, "PBEsol": 3.02, "LDA": 2.84, "HSE06": 4.47}}, "layered hexagonal (held flat)": {"r²SCAN+rVV10": {"a_A": 3.466, "c_A": 4.308, "c_over_a": 1.243, "mean_u": 0.5, "least_and_most_buckling_of_a_column_A": [0.0, 0.0], "volume_per_cation_site_A3": 22.41, "by_element": {"Sc": {"coordination": 4.9, "bond_A": 2.117, "bader_charge_e": 1.88}, "Al": {"coordination": 4.6, "bond_A": 1.983, "bader_charge_e": 2.51}, "N": {"coordination": 4.6, "bond_A": 2.031, "bader_charge_e": -2.25}}}, "r²SCAN": {"a_A": 3.471, "c_A": 4.315}, "PBEsol": {"a_A": 3.469, "c_A": 4.294}, "LDA": {"a_A": 3.442, "c_A": 4.253}, "gap_eV": {"r²SCAN+rVV10": 1.72, "r²SCAN": 1.75, "PBEsol": 1.31, "LDA": 1.24, "HSE06": 2.55}, "last_filled_and_first_empty_levels'_shifts_from_the_wurtzite_phase_eV": {"HSE06": [1.23, -0.69]}}, "rock salt": {"search": "PET-MAD relaxed 51 starts, of which 51 kept this phase, and r²SCAN+rVV10 refined 2.", "r²SCAN+rVV10": {"a_A": 4.251, "volume_per_cation_site_A3": 19.2, "by_element": {"Al": {"coordination": 5.9, "bond_A": 2.08, "bader_charge_e": 2.52}, "Sc": {"coordination": 5.9, "bond_A": 2.173, "bader_charge_e": 1.89}, "N": {"coordination": 5.8, "bond_A": 2.114, "bader_charge_e": -2.26}}}, "r²SCAN": {"a_A": 4.257}, "PBEsol": {"a_A": 4.247}, "LDA": {"a_A": 4.211}, "gap_eV": {"r²SCAN+rVV10": 1.54, "r²SCAN": 1.56, "PBEsol": 1.06, "LDA": 0.99, "HSE06": 2.31}, "last_filled_and_first_empty_levels'_shifts_from_the_wurtzite_phase_eV": {"HSE06": [1.05, -1.11]}}, "zinc blende": {"search": "PET-MAD relaxed 51 starts, of which 51 kept this phase, and r²SCAN+rVV10 refined 2.", "r²SCAN+rVV10": {"a_A": 4.572, "volume_per_cation_site_A3": 23.89, "by_element": {"Al": {"coordination": 4.0, "bond_A": 1.915, "bader_charge_e": 2.48}, "Sc": {"coordination": 4.0, "bond_A": 2.077, "bader_charge_e": 1.86}, "N": {"coordination": 3.8, "bond_A": 1.965, "bader_charge_e": -2.22}}}, "r²SCAN": {"a_A": 4.579}, "PBEsol": {"a_A": 4.571}, "LDA": {"a_A": 4.534}, "gap_eV": {"r²SCAN+rVV10": 3.19, "r²SCAN": 3.23, "PBEsol": 2.73, "LDA": 2.72, "HSE06": 3.99}, "last_filled_and_first_empty_levels'_shifts_from_the_wurtzite_phase_eV": {"HSE06": [-0.3, -0.78]}}}, "r²SCAN+rVV10_structure_of_the_wurtzite_phase": {"cell_A": [[9.942, 0.0, 0.0], [0.0, 11.479, 0.0], [0.0, 0.0, 9.9]], "fractional_positions": {"Sc": "0.0064 0.0043 0.9983; 0.0094 0.1696 0.7349; 0.0009 0.5025 0.9881; 0.3312 0.9957 0.9964; 0.4991 0.2514 0.9808; 0.3265 0.1713 0.2395; 0.4931 0.4254 0.2573; 0.3223 0.0075 0.4941; 0.3245 0.5034 0.9926; 0.5028 0.7503 0.0026; 0.4933 0.7383 0.4856; 0.4968 0.9170 0.7378; 0.6658 0.1706 0.2429; 0.8407 0.4183 0.2473; 0.6738 0.0018 0.4847; 0.6721 0.1700 0.7428; 0.6694 0.5012 0.9905; 0.8429 0.9099 0.2392; 0.6713 0.6629 0.7338; 0.8390 0.9077 0.7527", "Al": "0.1557 0.2563 0.0053; 0.0070 0.1685 0.2608; 0.1620 0.4238 0.2581; 0.0035 0.9919 0.5027; 0.1698 0.2595 0.5008; 0.1675 0.4176 0.7489; 0.1606 0.7516 0.0037; 0.0049 0.6634 0.2558; 0.1670 0.9104 0.2584; 0.0007 0.5017 0.5094; 0.1592 0.7443 0.5037; 0.0070 0.6683 0.7521; 0.1671 0.9094 0.7499; 0.4946 0.2598 0.5134; 0.3221 0.1736 0.7568; 0.4930 0.4204 0.7439; 0.3193 0.6658 0.2562; 0.4941 0.9098 0.2626; 0.3229 0.5016 0.5093; 0.3238 0.6680 0.7522; 0.6688 0.9963 0.0133; 0.8424 0.2436 0.0046; 0.8371 0.2571 0.5025; 0.8375 0.4138 0.7530; 0.8377 0.7464 0.0084; 0.6738 0.6625 0.2630; 0.6734 0.4929 0.5096; 0.8465 0.7422 0.4994", "N": "0.0220 0.0091 0.2076; 0.1515 0.2652 0.1994; 0.0038 0.1656 0.4583; 0.1615 0.4200 0.4525; 0.0122 0.9908 0.6965; 0.1797 0.2632 0.6894; 0.0027 0.1770 0.9450; 0.1635 0.4063 0.9366; 0.0126 0.5085 0.1984; 0.1615 0.7516 0.1978; 0.0033 0.6601 0.4478; 0.1555 0.9040 0.4488; 0.0020 0.5021 0.7068; 0.1664 0.7478 0.6943; 0.9998 0.6811 0.9426; 0.1657 0.9036 0.9396; 0.3320 0.9855 0.2152; 0.4971 0.2584 0.1882; 0.3340 0.1873 0.4490; 0.4963 0.4245 0.4717; 0.3175 0.0109 0.7095; 0.4848 0.2547 0.7115; 0.3118 0.1721 0.9539; 0.4964 0.4237 0.9354; 0.3168 0.5082 0.2034; 0.4986 0.7434 0.2267; 0.3103 0.6570 0.4463; 0.4950 0.9158 0.4574; 0.3267 0.5048 0.7032; 0.4850 0.7398 0.6986; 0.3187 0.6777 0.9438; 0.5138 0.9230 0.9500; 0.6538 0.9899 0.2136; 0.8499 0.2415 0.1979; 0.6644 0.1878 0.4617; 0.8397 0.4187 0.4583; 0.6738 0.9985 0.6913; 0.8403 0.2620 0.6906; 0.6841 0.1559 0.9626; 0.8343 0.4002 0.9472; 0.6660 0.5092 0.2015; 0.8374 0.7316 0.2011; 0.6843 0.6554 0.4589; 0.8491 0.9050 0.4520; 0.6690 0.4835 0.7032; 0.8522 0.7396 0.6878; 0.6818 0.6749 0.9432; 0.8276 0.9102 0.9771"}}, "run_times": ["one phase's search with PET-MAD, and its r²SCAN+rVV10 relaxations in our DFT code (96 atoms): 169 s on 4 vCPUs (AMD EPYC).", "one phase's search with PET-MAD, and its r²SCAN+rVV10 relaxations in our DFT code, 5 runs (96 atoms): 85 to 242 s each on 8 vCPUs (AMD EPYC).", "one route's r²SCAN+rVV10 relaxations and elastic bands in our DFT code, with starts and steps from PET-MAD (96 atoms): 710 s on 8 vCPUs (AMD EPYC).", "r²SCAN+rVV10 single points in our DFT code, with a search for lower electronic states and Bader charges (96 atoms): 586 s on 8 vCPUs (AMD EPYC).", "the phases, bands and saddle relaxed again in r²SCAN, in our DFT code, with steps from PET-MAD (96 atoms): 1,395 s on 8 vCPUs (Intel Xeon).", "r²SCAN single points in our DFT code, with a search for lower electronic states (96 atoms): 254 s on 8 vCPUs (AMD EPYC).", "the phases, bands and saddle relaxed again in PBEsol, in our DFT code, with steps from PET-MAD (96 atoms): 439 s on 8 vCPUs (AMD EPYC).", "PBEsol single points in our DFT code, with a search for lower electronic states (96 atoms): 144 s on 8 vCPUs (Intel Xeon).", "the phases, bands and saddle relaxed again in LDA, in our DFT code, with steps from PET-MAD (96 atoms): 489 s on 8 vCPUs (AMD EPYC).", "LDA single points in our DFT code, with a search for lower electronic states (96 atoms): 54 s on 8 vCPUs (AMD EPYC).", "HSE06 single points in our DFT code, with a search for lower electronic states (96 atoms): 2,519 s on 16 vCPUs (Intel Xeon)."]}